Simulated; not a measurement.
{"formula": "NaLi3Ge2", "space_group": "Pnma", "property": "surface energy and work function", "of": {"face": "(0 0 1)", "terminations": ["Li, with Li at 0.35 Å beneath it as cut", "Na, with Ge at 0.43 Å beneath it as cut"]}, "method": {"name": "r²SCAN on a slab", "program": "dft", "known_error": "In our r²SCAN tests, work functions were 0.2 eV too low on average and up to 0.7 (37 faces of 16 crystals), and five elements' mean surface energies within 21% of measurement; compounds' are untested."}, "notes": ["The surface stress is rough: in our test on one face of a metal, it went from 0.8 to 1.9 N/m with the mesh and the thickness.", "The cut breaks 21.4 Li–Ge (2.71 to 2.92 Å), 14.3 Na–Li (3.08 to 3.29 Å), 7.1 Na–Ge (3.37 Å) and 5.3 Li–Li (2.59 to 2.63 Å) bonds per nm², for the two new faces together.", "The slab's two sides differ, so its energy and stress are their means, and any pair of numbers is in the order of the terminations.", "The slab is bare and stoichiometric. A learned potential (PET-OMat) chose its cut and starting positions, from which r²SCAN relaxed it, with its middle held. A reconstruction may have been missed, and no other thickness was tried."], "structure": {"cell": {"a": 12.657, "b": 4.435, "c": 7.746}, "sites": [["Na", "4c", 0.0047, 0.25, 0.173], ["Li", "4c", 0.0644, 0.25, 0.5741], ["Li", "4c", 0.252, 0.25, 0.2276], ["Li", "4c", 0.2813, 0.25, 0.5631], ["Ge", "4c", 0.1652, 0.25, 0.8823], ["Ge", "4c", 0.3529, 0.25, 0.904]], "relaxed_in": "r²SCAN", "starting_structure": "a calculated one from the Materials Cloud three-dimensional crystals database, as copied in the data set Massive Atomic Diversity", "slab": {"atoms": 48, "thickness_A": 15.5, "surface_cell": {"a": 4.44, "b": 12.66, "gamma": 90.0}}}, "values": {"mean_surface_energy_J_per_m2": 0.7, "work_function_eV": [2.91, 3.12], "mean_tensile_surface_stress_averaged_over_directions_N_per_m": 0.1, "outer_atoms_move_out_from_slab_middle_A": [{"Li": -0.19}, {"Na": -0.05}]}, "ground_state": {"method": "r²SCAN", "program": "dft", "energy_above_hull_meV_per_atom": 0, "magnetic_order": "none"}, "notes_on_the_results": {"notes": ["Another cut of this face gives 0.73 J/m², as the mean of its two sides."]}, "run_times": {"this_property": ["The learned potential PET-OMat, first guess at the structure, which DFT may not use (24 atoms): 7 s on 4 vCPUs (Intel Xeon).", "The learned potential PET-OMat, screening and relaxations of candidate slabs, 4 runs: from 87 s (at most 112 atoms, 1 face) to 8.9 min (at most 112 atoms, 12 faces) on 16 vCPUs, summing to 16 min.", "r²SCAN relaxation in a fixed cell, 4 runs (cell with vacuum): from 16 s (24 atoms, 45 k-points, 4 steps) to 4.3 min (96 atoms, 15 k-points, 9 steps) on 16 vCPUs (AMD EPYC), summing to 6.2 min.", "r²SCAN single point, 8 runs: from 20 s (24 atoms, 91 k-points, cell with vacuum) to 3.4 min (96 atoms, 35 k-points, cell with vacuum) on 16 vCPUs (AMD EPYC), summing to 8.7 min.", "Together these used 8.3 vCPU-hours.", "These runs were for 4 cuts of its faces together."]}}